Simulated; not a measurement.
{"formula": "Sr4Ti5Si4O22", "space_group": "C2/m", "property": "surface energy and band edges", "of": {"face": "(0 1 0)", "termination": "half a plane of Ti2O12, with Sr4Ti3Si4O10 at 1.37 Å beneath it as cut"}, "method": {"name": "r²SCAN on a slab, with HSE06 for the band edges that are marked so", "program": "dft", "known_error": "In our tests on ten faces, ionisation energies were on average 0.4 eV off in HSE06 and 0.8 in r²SCAN, and up to 1.1 and 1.7 too low (MgO), and seven faces' affinities 0.3 and 0.4 eV off on average, and up to 0.9 and 1.2; the surface energy is untested."}, "notes": ["The band edges are the crystal's own, and leave out the face's states in the gap.", "The cut leaves half of one plane on each side, and a face that ends in a whole plane can have very different values.", "The cut breaks 15.9 Sr–O (2.57 to 3.06 Å) and 7.9 Ti–O (1.88 to 2.02 Å) bonds per nm², for the two new faces together.", "The slab is bare and stoichiometric. A learned potential (PET-OMat) chose its cut and starting positions, from which r²SCAN relaxed it, with its middle held. A reconstruction may have been missed.", "The remaining notes are on the crystal's structure and ground state.", "The gap in r²SCAN is typically 20 to 30% too narrow, by our tests."], "values": {"surface_energy_J_per_m2": 1.33, "ionisation_energy_eV": 7.29, "electron_affinity_eV": 4.87, "ionisation_energy_hse06_eV": 8.08, "electron_affinity_hse06_eV": 4.49, "gap_at_face_eV": 1.21, "filled_surface_states_above_valence_top_eV": 1.21, "tensile_surface_stress_averaged_over_directions_N_per_m": 1.6, "outer_atoms_move_out_from_slab_middle_A": {"O": {"least": -0.26, "greatest": 0.17}, "Ti": -0.12}}, "structure": {"cell": {"a": 13.962, "b": 5.631, "c": 11.887, "beta": 114.35}, "sites": [["Sr", "4i", 0.265, 0, 0.233], ["Sr", "4i", 0.4538, 0, 0.7604], ["Ti", "2a", 0, 0, 0], ["Ti", "4h", 0, 0.2574, 0.5], ["Ti", "4i", 0.2265, 0, 0.4995], ["Si", "4i", 0.0943, 0, 0.7701], ["Si", "4i", 0.3427, 0, 0.9534], ["O", "4i", 0.0302, 0, 0.8563], ["O", "4i", 0.0951, 0, 0.5004], ["O", "4i", 0.2215, 0, 0.8449], ["O", "4i", 0.3534, 0, 0.0905], ["O", "4i", 0.4075, 0, 0.5006], ["O", "8j", 0.0635, 0.2348, 0.6819], ["O", "8j", 0.1055, 0.2604, 0.0814], ["O", "8j", 0.2083, 0.2499, 0.3819]], "relaxed_in": "r²SCAN", "starting_structure": "a measured one from the Crystallography Open Database", "slab": {"atoms": 210, "thickness_A": 16.9, "surface_cell": {"a": 11.89, "b": 13.96, "gamma": 114.4}}}, "ground_state": {"method": "r²SCAN", "program": "dft", "energy_above_hull_meV_per_atom": 0, "magnetic_order": "none"}, "run_times": {"this_property": ["The learned potential PET-OMat, first guess at the structure, which DFT may not use (35 atoms): 21 s on 4 vCPUs (AMD EPYC).", "The learned potential PET-OMat, screening and relaxations of candidate slabs, 6 runs: from 9 s (at most 128 atoms) to 18 min (at most 128 atoms, 12 faces) on 16 vCPUs, summing to 41 min.", "r²SCAN single point, 13 runs (cell with vacuum): from 18 s (35 atoms, 16 k-points) to 89 s (210 atoms, 4 k-points) on 16 vCPUs (AMD EPYC), summing to 8.6 min.", "r²SCAN single point (35 atoms, 9 k-points, cell with vacuum): 59 s on 4 vCPUs (AMD EPYC).", "r²SCAN single point, 3 runs (35 atoms): from 41 s (32 k-points) to 52 s (36 k-points) on 4 vCPUs (Intel Xeon), summing to 2.3 min.", "r²SCAN relaxation in a fixed cell, 8 runs (cell with vacuum): from 21 s (35 atoms, 9 k-points, 6 steps) to 2.7 min (210 atoms, 4 k-points, 9 steps) on 16 vCPUs (AMD EPYC), summing to 9.7 min.", "r²SCAN single point with band energies, 4 runs (cell with vacuum): from 72 s (70 atoms, 16 k-points, bands at 26 k-points) to 4.6 min (210 atoms, 4 k-points, bands at 14 k-points) on 16 vCPUs (AMD EPYC), summing to 9.6 min.", "r²SCAN single point with band energies, 2 runs (35 atoms, bands at 1 k-point): 15 s (25 k-points) and 17 s (24 k-points) on 4 vCPUs (AMD EPYC).", "HSE06 single point with band energies (35 atoms, 24 k-points, bands at 2 k-points): 58 s on 16 vCPUs (AMD EPYC).", "HSE06 single point, 4 runs (cell with vacuum): from 46 s (35 atoms, 9 k-points) to 3.6 min (70 atoms, 6 k-points) on 16 vCPUs, summing to 10 min.", "Together these used 22 vCPU-hours.", "These runs were for 4 cuts of its faces together."]}}